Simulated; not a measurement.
{"formula": "CuRhO2", "space_group": "R-3m", "property": "point defect", "of": {"defect": "Cu on Rh's site"}, "method": {"name": "HSE06 supercell at one k-point, with the atoms held where r²SCAN left them after a search in PBEsol, and corrected for its size", "program": "VASP 6.6.1, with our DFT code for the band gap and the permittivities, and pydefect 0.10.1 for the correction"}, "notes": ["Charges from 0 to −4 were calculated, in a supercell of 72 atoms whose images lie 9.6 Å apart. There, at one mean-value k-point, away from Γ, VASP relaxed 15 defect structures with PBEsol, and then, with r²SCAN, the best at each charge that the defect held. A relaxation stops, often at its first step in the second functional, once it is predicted to gain under 4 meV more in the first or 8 meV in the second, and that gain is counted. One that runs out of steps may have up to 50 meV left. The size correction (after Kumagai and Oba) uses a static permittivity of 9.2 to 12.3 by axis.", "Each charge's spin was chosen at a k-point that splits degenerate levels, and in PBEsol unless another came close there, so a higher one may be the true one. Only the nearest neighbours are listed, so longer bonds may be left out.", "The remaining notes are on the crystal's structure and ground state.", "r²SCAN puts Cu's and Ag's filled d levels too high, so such a compound's gap is typically 0.8 to 1.5 eV too narrow, and can close."], "caution": "Some of these results are doubtful; see the notes after them.", "values": {"host_band_gap_eV": 2.25, "stable_charges": [0, -1], "further_charges_may_be_stable": true, "transition_levels": [{"charges": "0/-1", "above_valence_band_eV": 0.34, "below_conduction_band_eV": 1.91}]}, "structure": {"cell": {"a": 3.085, "c": 17.024}, "sites": [["Cu", "3a", 0, 0, 0], ["Rh", "3b", 0, 0, 0.5], ["O", "6c", 0, 0, 0.1072]], "relaxed_in": "r²SCAN", "starting_structure": "a measured one from the Crystallography Open Database"}, "ground_state": {"method": "r²SCAN", "program": "our DFT code", "energy_above_hull_meV_per_atom": 0, "magnetic_order": "none"}, "notes_on_the_results": {"notes": ["VASP then ran HSE06 on three of the defect's structures and on the perfect cell, with the atoms held. Those are the states that were stable in r²SCAN or might become so, with any other spin that lay lowest in PBEsol but that neither of the two could hold, and the hybrid hasn't tested any other charge. The valence-band top is the perfect cell's highest level, moved by r²SCAN's step from its k-point to the true top, and the gap of 2.3 eV is HSE06's by our DFT code.", "As the Fermi level rises through the gap, the defect's charge goes from 0 to −1. (0/−1) lies 0.34 eV above the valence-band top and 1.91 eV below the conduction-band bottom. No positive state was found to be stable in the gap.", "Counting from the valence-band top, the study from r²SCAN's energies, in the same gap, has (0/−1) at 1.15 eV; (−1/−2) at 2.24 eV.", "At a charge of −1, with one unpaired electron and 77% of the atoms' spin on one Cu, it has 6 O at 2.01 to 2.18 Å, where Rh had 6 O at 2.05 Å. At a charge of 0, with two unpaired electrons and 45% of the atoms' spin on one Cu, it has 6 O at 2.03 to 2.06 Å, where Rh had 6 O at 2.05 Å.", "Where Cu has a partly filled d or f shell, its levels are less sure, since its structures and spins come from semilocal functionals, and a hybrid too can misplace such a shell. No run was made at a positive charge, since the search stops where PBEsol shows no level of the defect's own for more holes, so such a state isn't ruled out."], "on_the_method": {"known_error": "This sort of defect wasn't checked systematically, but donors' levels deeper than 0.1 eV were 0.3 eV from measured ones on average, and anion vacancies' 0.5 eV."}}, "run_times": {"this_property": ["Our DFT code, r²SCAN single point (4 atoms, 256 k-points): 4 s on 4 vCPUs (AMD EPYC).", "Our DFT code, HSE06 single point with band energies (4 atoms, 432 k-points, bands at 4 k-points): 44 s on 16 vCPUs (AMD EPYC).", "Our DFT code, r²SCAN single point with band energies (4 atoms, 400 k-points, bands at 4 k-points): 6 s on 4 vCPUs (AMD EPYC).", "Our DFT code, r²SCAN DFPT Γ-point phonons, permittivity and Born charges with their ground state (4 atoms, 500 k-points, further k-points of its own for the field's response): 29 s on 4 vCPUs (Intel Xeon Platinum 8488C).", "pydefect, finite-size charge corrections, 15 runs: 2 to 3 s each on 4 vCPUs (AMD EPYC), summing to 36 s.", "Its runs, timed or not, include those on the perfect crystal, and the semilocal search for the defect's structures."]}}